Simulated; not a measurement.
{"material": "P-6m2 TaN(11-20) on Pmmn Ag₃Sn(100)", "family": "joints between two conductors", "design": {"substrate": "Ag3Sn", "film": "TaN P-6m2", "fit": 1}, "method": "One abrupt interface between two stoichiometric slabs in vacuum, at 0 K, with the film strained to the substrate. Indices are on the axes of each space group's standard setting. Each crystal was relaxed beforehand in r²SCAN+rVV10 in VASP. The learned potential PET-MAD ranked its faces and endings, and with D3 chose the arrangement, and but for magnetic metals and some other magnets set the film's thinning and inner displacements and each slab's far face, which DFT holds as they are. r²SCAN+rVV10 in our DFT code (PAW, 480 eV, dipole correction) relaxed up to 6 Å on each side of the interface, and the same atoms of each slab alone, for up to three pairs of endings. The values are those of the pair with the highest work of separation less the cost of its two cuts, which is the potential's less what the bare slabs gain in DFT.", "check_against_measurements": {"summary": "The works were compared with published values for 30 pairs. The 6 pairs of solid elements, whose values rest on estimated surface energies, were 0.27 J/m² off (root mean square), but the 24 of a metal on a carbide, nitride or boride, mostly measured as liquid drops and then raised by 28% (the median by which the solid metals' calculated surface energies exceed their liquids' measured surface tensions), were 1.3 J/m² too high on average, and their differences hardly beat predicting none (1.15 against 1.26 J/m²). The work functions of 41 faces, nearly all of elements, were 0.31 eV off, and 0.11 eV too low on average. Works between other compounds, and the distance, are unchecked. About a fifth of the library was added after this comparison: most of its magnets, ordered alloys and semimetals, every crystal of over 24 atoms, and those with Pr, Nd or a noble gas.", "properties": {"work of separation": {"bar": "missed, with an error in a change of 1.18 J/m², against a bar of 0.45 and 1.44 for predicting no change", "least_change_taken_as_resolved": "1.45 J/m²"}, "contact potential": {"bar": "missed, with an error in a change of 0.41 eV, against a bar of 0.30 and 0.82 for predicting no change", "least_change_taken_as_resolved": "0.45 eV"}}}, "warnings": ["Nothing tests how far the two crystals would react in time, or whether this interface could be grown. Other faces, endings or oxygen contents can give very different values."], "substrate": {"formula": "Ag3Sn", "space_group": "Pmmn", "lattice_lengths_A": [4.764, 6.022, 5.165], "face": "(100)", "cells_in_the_ending": 1, "outer_planes_before_relaxing": "Ag₃Sn, Ag₃Sn at 2.4 Å", "on_the_relaxed_bare_face": "each element's outermost atom lies at a depth of 0.0 Å for Sn and 0.1 Å for Ag", "bare_work_function_eV": 4.62}, "film": {"formula": "TaN", "space_group": "P-6m2", "lattice_lengths_A": [2.931, 2.931, 2.881], "face": "(11-20)", "cells_in_the_ending": 1, "outer_planes_before_relaxing": "TaN, TaN at 1.5 Å, TaN at 2.9 Å", "on_the_relaxed_bare_face": "each element's outermost atom lies at a depth of 0.0 Å for Ta and 0.0 Å for N", "note": "The lattice lengths are the unstrained crystal's, and the bare levels the strained film's.", "bare_work_function_eV": 4.41}, "fit": "2 cells of TaN(11-20) on 1 of Ag₃Sn(100), with [1-100] along [001], in 31.1 Å² and 52 atoms; the film is strained by +4.5% and +1.8% in the plane and −0.9% along its normal", "values": {"work_of_separation_J_per_m2": 2.21, "shortest_distance_across_A": 2.86, "contact_potential_eV": -0.21}, "standard_errors": {}, "definitions": {"work_of_separation_J_per_m2": "The energy to part the interface into two relaxed slabs, with the film still strained.", "shortest_distance_across_A": "The shortest distance between an atom of the substrate and one of the film.", "contact_potential_eV": "The film's work function less the substrate's, on the bare faces that join."}, "search": ["the learned potential PET-MAD, with D3's dispersion, relaxed 32 placings, and has a work of separation of 2.55 J/m² for this one", "Ag₃Sn ends, before relaxing and in one cell of its face, in Ag₃Sn, Ag₃Sn at 2.4 Å", "TaN ends, before relaxing and in one cell of its face, in TaN, TaN at 1.5 Å, TaN at 2.9 Å"], "other_endings": [], "bonding": "shortest distance across 2.86 Å (N–Ag, the film's atom first); contacts within 1.17 times their covalent radii and 0.7 Å of both atoms' shortest: Ta–Ag 16.1 per nm² at 2.88–3.56 Å, Ta–Sn 6.4 per nm² at 2.91–2.92 Å", "structure": {"cell_A": [[5.165, 0.0, 0.0], [0.0, 6.022, 0.0], [0.0, 0.0, 35.84]], "symbols": "Ag Ag Ag Sn Ag Ag Ag Sn Ag Ag Ag Sn Ag Ag Ag Sn Ag Ag Ag Sn Ta N Ta N Ta N Ta N Ta N Ta N Ta N Ta N Ta N Ta N Ta N Ta N Ta N Ta N Ta N Ta N", "substrate_atoms": 20, "positions_from_the_learned_potential_A": [[0.9, 3.01, 7.16], [3.45, 4.54, 7.17], [3.45, 1.49, 7.17], [0.9, 0.0, 6.91], [4.31, 0.0, 9.52], [1.71, 4.56, 9.51], [1.71, 1.46, 9.51], [4.27, 3.01, 9.53], [0.89, 3.01, 11.92], [3.42, 4.52, 11.92], [3.42, 1.51, 11.92], [0.87, 0.0, 11.92], [4.23, 6.01, 14.35], [1.74, 4.51, 14.27], [1.74, 1.49, 14.27], [4.23, 3.0, 14.32], [0.84, 3.0, 16.56], [3.28, 4.47, 16.85], [3.28, 1.54, 16.85], [0.87, 6.01, 16.54], [2.92, 4.5, 28.93], [1.49, 6.0, 28.92], [0.51, 4.5, 27.67], [3.96, 6.0, 27.66], [3.09, 4.49, 26.16], [1.36, 6.0, 26.14], [0.51, 4.5, 24.73], [3.96, 6.0, 24.72], [3.09, 4.5, 23.25], [1.38, 6.0, 23.26], [0.51, 4.5, 21.82], [3.95, 6.0, 21.85], [3.1, 4.5, 20.32], [1.37, 6.0, 20.31], [0.39, 4.5, 18.98], [4.03, 6.0, 19.13], [2.92, 1.49, 28.93], [1.49, 2.99, 28.92], [0.51, 1.49, 27.67], [3.96, 2.99, 27.66], [3.09, 1.48, 26.16], [1.36, 2.99, 26.14], [0.51, 1.49, 24.73], [3.96, 2.99, 24.72], [3.09, 1.49, 23.25], [1.38, 2.99, 23.26], [0.51, 1.48, 21.82], [3.95, 2.98, 21.85], [3.1, 1.49, 20.33], [1.37, 2.99, 20.3], [0.39, 1.48, 18.98], [4.06, 2.99, 19.14]], "relaxed_positions_A": [[0.9, 3.01, 7.16], [3.45, 4.54, 7.17], [3.45, 1.49, 7.17], [0.9, 0.0, 6.91], [4.31, 0.0, 9.52], [1.71, 4.56, 9.51], [1.71, 1.46, 9.51], [4.27, 3.01, 9.53], [0.89, 3.01, 11.92], [3.42, 4.52, 11.92], [3.42, 1.51, 11.92], [0.87, 0.0, 11.92], [4.24, 6.02, 14.39], [1.72, 4.52, 14.28], [1.72, 1.5, 14.28], [4.21, 3.01, 14.34], [0.84, 3.0, 16.62], [3.33, 4.47, 16.83], [3.33, 1.54, 16.83], [0.92, 6.01, 16.59], [2.9, 4.5, 28.96], [1.47, 6.0, 28.96], [0.49, 4.5, 27.71], [3.94, 6.0, 27.7], [3.07, 4.5, 26.2], [1.34, 6.0, 26.18], [0.48, 4.5, 24.76], [3.94, 6.0, 24.76], [3.07, 4.5, 23.31], [1.35, 6.0, 23.31], [0.49, 4.5, 21.87], [3.92, 6.0, 21.89], [3.08, 4.5, 20.38], [1.36, 6.0, 20.39], [0.37, 4.5, 19.03], [4.04, 6.0, 19.19], [2.9, 1.49, 28.96], [1.47, 2.99, 28.96], [0.49, 1.49, 27.71], [3.94, 2.99, 27.7], [3.07, 1.49, 26.2], [1.34, 2.99, 26.18], [0.48, 1.49, 24.76], [3.94, 2.99, 24.76], [3.07, 1.49, 23.31], [1.35, 2.99, 23.31], [0.49, 1.49, 21.87], [3.92, 2.99, 21.89], [3.08, 1.49, 20.39], [1.36, 2.99, 20.37], [0.37, 1.49, 19.03], [4.04, 2.99, 19.19]], "largest_force_eV_per_A": 0.052}, "run_times": ["structure search with the learned potential PET-MAD and D3 (52 atoms): 129 s on 16 vCPUs (AMD EPYC).", "r²SCAN+rVV10 relaxation of a slab in our DFT code, 3 runs (20 to 52 atoms): 24 to 177 s each on 16 vCPUs (AMD EPYC, Intel Xeon).", "r²SCAN+rVV10 single point of a slab in our DFT code, 3 runs (20 to 52 atoms): 24 to 100 s each on 16 vCPUs (Intel Xeon)."]}